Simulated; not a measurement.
{"formula": "Y2TiIr4Ga3", "space_group": "P-4m2", "property": "Bader charges", "method": {"name": "r²SCAN, with Bader's analysis of the density", "program": "our DFT code", "known_error": "In our tests on over 100 crystals, our DFT code's and VASP's mean charges of an element differed by 0.01 e in the median, and by about 0.3 e at most, in perchlorates, where our DFT code's match a calculation with all the electrons."}, "notes": ["Sites are numbered by element in the order of the structure's list, and are given only where an element's atoms differ by 0.05 e or more.", "A Bader charge is not an oxidation state: in a salt it's usually smaller, and in an alloy it also counts how the atoms share the space.", "Our own script averages the atoms' charges, and gives any maximum of the density on a bond between two like atoms of a non-metal or metalloid to those atoms.", "Electrons between the atoms, as in an electride, count as an atom's unless the density has a maximum there.", "The values leave out spin–orbit coupling."], "values": {"mean_charges_e": {"Y": 1.84, "Ti": 1.44, "Ir": -1.51, "Ga": 0.31}, "charges_of_unlike_sites_e": {"Ir1": -1.09, "Ir2": -1.1, "Ir3": -1.93, "Ga1": 0.35, "Ga2": 0.29}, "mean_basin_volumes_Å3": {"Y": 15.3, "Ti": 10.7, "Ir": 24.7, "Ga": 13.7}}, "structure": {"cell": {"a": 4.125, "c": 10.647}, "sites": [["Y", "2g", 0, 0.5, 0.2722], ["Ti", "1a", 0, 0, 0], ["Ir", "1c", 0.5, 0.5, 0.5], ["Ir", "1d", 0, 0, 0.5], ["Ir", "2g", 0, 0.5, 0.8601], ["Ga", "1b", 0.5, 0.5, 0], ["Ga", "2g", 0, 0.5, 0.6274]], "relaxed_in": "r²SCAN", "starting_structure": "a calculated one from the Alexandria database"}, "ground_state": {"method": "r²SCAN", "program": "our DFT code", "energy_above_hull_meV_per_atom": 73, "magnetic_order": "none"}, "run_times": {"this_property": ["Our DFT code, r²SCAN single point with Bader charges (10 atoms, 486 k-points): 73 s on 4 vCPUs (Intel Xeon)."]}}